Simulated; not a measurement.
{"molecule": "Cu(acac)(OH2)", "what": "The cross section and rate for the ionisation of (acetylacetonato)(aqua)copper by electrons, with its polarisability, in the gas", "formula": "C5H9CuO3", "ligands": {"acac": "acetylacetonato", "OH2": "aqua"}, "about": "Each species is calculated as one molecule in vacuum, in its lowest form found. Molecules are chosen to fill series, and some have never been made.", "series": ["The ions of Cu(OH2)X, in the gas", "The ions of Cu(acac)L (L neutral), in the gas"], "method": {"structure": "The lowest form found of the neutral, a singlet, from starts that the learned potential OrbMol-v2 proposed. It was relaxed in ωB97X-D3(BJ), in PySCF.", "cross_section": "The binary-encounter-Bethe (BEB) model of Kim and Rudd (Phys. Rev. A 50, 3954), a formula with no fitted constant, on the binding and kinetic energies of Hartree–Fock orbitals from PySCF 2.15.1. Those are in def2-TZVP. The level with the largest share (96%) of the orbital that ωB97X-D3(BJ)'s ion lacks is moved to ωB97M-V's vertical ionisation energy, as is any that lies above that, and the others keep Hartree–Fock's energies, which are often too deep. The rates depend strongly on those levels, so they're rougher than the peak. It's the total over all the ions that a collision gives, but leaves out excitation followed by autoionisation. Orbitals of like energies are listed together. Atoms beyond Ne have that basis uncontracted, and SBKJC core potentials, after Huo and Kim (Chem. Phys. Lett. 319, 576). Ionisation from those cores is left out.", "on_G₀W₀'s_levels": "The same sum, on ωB97X-D3(BJ)'s orbitals in that basis, with their binding energies from PySCF's G₀W₀ (density-fitted, by analytic continuation), and with no level moved. Each estimates a band of the photoelectron spectrum, without spin–orbit coupling, though beyond about 20 eV a real band often breaks up into satellites. Levels that DFT puts deeper than 40 eV only keep DFT's energies, and are marked so. A level's make-up is Löwdin's, in the free atoms' orbitals.", "dipole_and_polarisability": "ωB97M-V without its VV10 term, in PySCF, with all electrons in x2c-TZVPPall and diffuse functions. The polarisability is the electronic part alone, from the dipole in small static fields."}, "checks_against_measurements": ["On 1 measured peak cross section of a transition metal's compound, BEB on Hartree–Fock's levels is off by 0.30 Å² (2.0%), but that is too few to judge. BEB on G₀W₀'s levels is off by 9.7%.", "The rates, and the cross sections away from the peak, aren't checked.", "On 23 measured first photoelectron bands of transition metals' compounds (mostly closed shells), G₀W₀ is off by a mean of 0.25 eV (2.6%) and at most 0.7 eV, which passes the limit of 5% that was set beforehand. Their deeper levels aren't checked.", "On 16 measured polarisabilities (of hydrides, halides, three metallocenes and OsO4), ωB97M-V is off by a mean of 0.31 Å³ (3.6%), which passes the limit of 6% that was set beforehand, as do its trends. It had no case like this one, so this counts as unchecked."], "doubts": ["Some of these results are doubtful; see the notes after them."], "vertical_ionisation_energy_eV": {"ωB97M-V": 7.41, "PBE0-D3(BJ)": 7.14, "r²SCAN-D4": 6.93, "B2GP-PLYP-D3(BJ)": 8.14}, "Hartree–Fock_orbitals_[binding_eV,kinetic_eV,electrons]": [[8.4, 40.0, 2], [9.5, 151.9, 2, "moved to the ionisation energy"], [11.4, 151.7, 2], [11.8, 200.5, 4], [12.2, 234.6, 2], [12.6, 167.4, 4], [13.4, 87.3, 2], [13.8, 64.9, 2], [14.4, 40.0, 2], [14.5, 49.7, 2], [14.9, 32.2, 2], [15.7, 45.4, 4], [15.9, 58.9, 2], [16.1, 31.7, 2], [17.4, 47.3, 4], [18.0, 59.5, 2], [19.1, 54.5, 2], [20.8, 49.2, 2], [21.4, 46.7, 2], [25.4, 37.6, 2], [27.0, 39.8, 2], [28.3, 43.8, 2], [36.6, 70.1, 4], [38.0, 71.4, 2], [90.8, 137.1, 6], [139.4, 72.0, 2], [306.1, 435.9, 10], [559.1, 794.4, 6]], "BEB_cross_section_Å²": {"8 eV": 0.0446, "10 eV": 0.478, "12 eV": 0.994, "15 eV": 2.16, "20 eV": 5.44, "30 eV": 11.1, "50 eV": 16.7, "70 eV": 18.6, "100 eV": 19.1, "200 eV": 16.6, "500 eV": 10.7, "1000 eV": 6.76}, "its_peak": {"eV": 94, "Å²": 19.1}, "BEB_rate_coefficient_for_Maxwellian_electrons_m³_per_s": {"kT = 2 eV": {"value": 5.8e-16, "with_the_methods'_highest_and_lowest_ionisation_energies": [5e-16, 6.6e-16]}, "kT = 3 eV": {"value": 3.7e-15, "with_the_methods'_highest_and_lowest_ionisation_energies": [3.4e-15, 4e-15]}, "kT = 5 eV": {"value": 2.2e-14, "with_the_methods'_highest_and_lowest_ionisation_energies": [2.1e-14, 2.2e-14]}, "kT = 10 eV": {"value": 1.1e-13, "with_the_methods'_highest_and_lowest_ionisation_energies": [1.1e-13, 1.2e-13]}}, "on_G₀W₀'s_levels": {"G₀W₀_levels_[binding_eV,kinetic_eV,electrons,make-up]": [[7.4, 185.0, 2, "54% Cu 3d, 31% O 2p"], [8.1, 61.7, 2, "54% C 2p, 35% O 2p"], [8.8, 240.8, 6, "90% Cu 3d"], [9.1, 236.5, 2, "90% Cu 3d"], [10.1, 117.3, 2, "37% O 2p, 32% Cu 3d"], [10.6, 78.6, 2, "62% O 2p"], [12.0, 56.8, 2, "55% O 2p, 27% C 2p"], [12.6, 43.5, 2, "42% C 2p, 34% O 2p"], [13.3, 42.5, 2, "51% C 2p, 27% H 1s"], [13.3, 47.5, 2, "41% C 2p, 34% O 2p"], [14.0, 34.5, 2, "50% C 2p, 32% H 1s"], [14.2, 49.6, 2, "45% O 2p, 42% C 2p"], [14.2, 56.8, 2, "63% O 2p, 20% C 2p"], [14.7, 30.9, 4, "59% C 2p, 20% H 1s"], [15.8, 42.0, 2, "45% C 2p, 33% O 2p"], [16.0, 53.6, 4, "53% O 2p, 26% C 2p"], [17.1, 54.6, 2, "43% O 2p"], [18.9, 47.6, 2, "38% C 2p, 22% C 2s"], [20.0, 49.2, 2, "61% O 2p, 25% H 1s"], [22.1, 38.6, 2, "45% C 2s, 30% C 2p"], [23.5, 40.8, 2, "48% C 2s, 22% H 1s"], [24.2, 44.7, 2, "53% C 2s, 22% C 2p"], [30.9, 70.7, 4, "57% O 2s"], [33.6, 71.9, 2, "71% O 2s, 25% H 1s"], [77.7, 136.9, 6, "100% Cu 3p", "DFT's"], [121.5, 71.8, 2, "100% Cu 3s", "DFT's"], [280.0, 435.5, 10, "99% C 1s", "DFT's"], [523.0, 793.8, 6, "100% O 1s", "DFT's"]], "BEB_cross_section_Å²": {"8 eV": 0.039, "10 eV": 0.6, "12 eV": 1.47, "15 eV": 3.38, "20 eV": 7.8, "30 eV": 14.6, "50 eV": 20.8, "70 eV": 22.7, "100 eV": 23.0, "200 eV": 19.7, "500 eV": 12.5, "1000 eV": 7.9}, "its_peak": {"eV": 88, "Å²": 23.1}, "BEB_rate_coefficient_for_Maxwellian_electrons_m³_per_s": {"kT = 2 eV": 8.2e-16, "kT = 3 eV": 5.3e-15, "kT = 5 eV": 3e-14, "kT = 10 eV": 1.5e-13}, "agreement": "Its first level, at 7.39 eV, is within 1% of ωB97M-V's vertical ionisation energy. Its peak is 21% above that on Hartree–Fock's levels, and its rate at kT = 3 eV is 44% above theirs."}, "in_ωB97M-V": {"dipole_moment_D": 2.41, "mean_polarisability_Å³": 15.3}, "atoms_in_ωB97X-D3(BJ)_Å": "Cu 0.000 0.000 0.000; C -0.311 -2.963 -2.880; C -0.082 -1.604 -2.249; O -0.225 -1.591 -0.982; C 0.255 -0.528 -3.096; C 0.517 0.825 -2.758; C 0.856 1.783 -3.885; O 0.498 1.324 -1.597; H -0.179 -2.957 -3.970; H -1.330 -3.301 -2.636; H 0.387 -3.686 -2.431; H 0.321 -0.770 -4.157; H 1.842 2.233 -3.686; H 0.120 2.602 -3.888; H 0.868 1.302 -4.872; O 0.227 1.715 1.060; H 0.490 2.212 0.261; H 0.976 1.760 1.666", "notes_on_the_results": {"doubts": ["The double hybrid lies 0.73 eV outside the other functionals' range for the vertical ionisation energy. Either side may be wrong, as where one determinant describes a species badly."]}, "run_times": ["ωB97X-D3(BJ) relaxations of a neutral species, with its vibrations, and its single points in four functionals and with spin–orbit coupling, and its ions at that structure, its Hartree–Fock orbitals and its dipole in small fields, in PySCF (18 atoms): 914 s on 8 vCPUs (AMD EPYC).", "ωB97X-D3(BJ) single points of a neutral and its cation, with the neutral's Hartree–Fock orbitals and G0W0 levels, in PySCF (18 atoms): 275 s on 8 vCPUs (AMD EPYC)."]}